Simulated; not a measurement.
{"formula": "NaV2Cl8", "space_group": "C2/m", "property": "magnetic ordering temperature, exchange couplings and magnons", "method": {"name": "r²SCAN linear response, with a classical Monte Carlo", "program": "The DFT code and UppASD 6.0.2"}, "notes": ["The spins are turned slightly, with all the electrons free to relax, and the energy is mapped on E = −Σ J e·e over pairs of unit vectors, so a positive J favours parallel spins.", "The response leaves out the U with which the crystal was relaxed.", "The Curie–Weiss temperature is much rougher than an ordering temperature, and can have the wrong sign where couplings compete.", "A coupling's neighbours are the number of such pairs that an atom of its first site has, on average.", "The remaining notes are on the crystal's structure and ground state.", "r²SCAN+U+rVV10 can choose the wrong magnetic order, or give one to a crystal that really has none."], "caution": "Some of these results are doubtful; see the notes after them.", "structure": {"cell": {"a": 13.383, "b": 7.366, "c": 6.288, "beta": 95.58}, "sites": [["Na", "2a", 0, 0, 0], ["V", "4i", 0.1789, 0, 0.631], ["Cl", "4i", 0.1716, 0, 0.2815], ["Cl", "4i", 0.3317, 0, 0.7767], ["Cl", "8j", 0.0968, 0.2364, 0.7373]], "relaxed_in": "r²SCAN+U+rVV10 (U = 1 eV on V)", "starting_structure": "a calculated one from the Alexandria database"}, "values": {"curie_temperature_K": 51, "mean_field_temperature_K": 74, "curie_weiss_temperature_K": 74, "model_keeps_the_order": true, "magnon_bandwidth_meV": 45, "spin_wave_stiffness_meV_Å2": 114, "exchange_stiffness_pJ_per_m": 0.44, "mean_spins_with_what_they_induce_μB": {"V": 1.5}, "chief_couplings": [{"pair": "V–V", "distance_Å": 4.53, "neighbours": 2, "J_meV": 4.96}, {"pair": "V–V", "distance_Å": 4.91, "neighbours": 1, "J_meV": 3.17}, {"pair": "V–V", "distance_Å": 6.08, "neighbours": 2, "J_meV": 1.89}, {"pair": "V–V", "distance_Å": 6.29, "neighbours": 2, "J_meV": 0.52}, {"pair": "V–V", "distance_Å": 7.37, "neighbours": 2, "J_meV": 0.16}, {"pair": "V–V", "distance_Å": 7.64, "neighbours": 4, "J_meV": 0.14}]}, "ground_state": {"method": "r²SCAN+U+rVV10", "program": "dft", "energy_above_hull_meV_per_atom": 99, "magnetic_order": "ferromagnetic"}, "repeats": [{"of": "the spins' linear response", "report": ["It gave no result. No other code that we have gives this response for a metal."]}], "notes_on_the_results": {"notes": ["An oxide or a halide without a gap is often a false metal, whose couplings can be far from the real crystal's.", "In this calculation it is a metal.", "All of one atom's couplings add up to: V +19.1 meV. The model fades them out between 12 and 24 Å, and each sum is of the faded ones, though the chief couplings are given whole.", "In the model this order is stable against every small turn, so no spiral, canting or other order lies lower.", "The magnons are from linear spin-wave theory without anisotropy. Their stiffness is the geometric mean of three principal values that run from 88 to 140 meV Å². The higher magnons would be broadened by the electrons' spin flips.", "The response is on a k-mesh of 300 points, with a smearing of 0.1 eV.", "A metal's distant couplings converge slowly. In our test on 142 metals of up to 16 atoms, by the force theorem, a k-mesh 1.5 times as fine, with the couplings faded out by 36 Å, changed the mean-field temperature by a median 1%. It changed those stiffnesses and magnon speeds that we would give as values by a median 3%, and one in ten by over 14%, and it reversed the order's stability against small turns in 9 of the metals.", "The remaining notes are on the crystal's structure and ground state.", "The crystal's relaxation moved far from the starting structure.", "The ground state's Fermi level lies about 0.2 eV below a gap of about 1.4 eV, with 1 hole between them for every 11 atoms.", "The crystal comes out as a metal with its U, which suits insulators: a U favours moments, and an order of charges or orbitals that would open a gap can be missed."]}, "run_times": {"this_property": ["r²SCAN single point (11 atoms, 48 k-points, spin-polarised, light settings): 38 s on 4 vCPUs (Intel Xeon).", "r²SCAN single point with exchange couplings (11 atoms, 300 k-points, spin-polarised): 5.2 min on 8 vCPUs (Intel Xeon).", "UppASD, classical Heisenberg Monte Carlo temperature scan with the model's ground state and spin waves (2 spins and 380 couplings per cell, supercells of some thousands of spins): 1.8 min on 2 vCPUs (AMD EPYC).", "Together these used 48 vCPU-minutes."]}}